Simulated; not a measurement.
{"formula": "KNiH9C2O10", "space_group": "P-1", "property": "magnetic ground state among collinear orders", "method": {"name": "r²SCAN+U (U = 2.4 eV on Ni)", "program": "dft", "known_error": "On oxides and halides with a U in our tests, it told rightly whether a magnet has a net moment or is an antiferromagnet in 158 of 184, missed measured ordered moments by 0.3 μB on average, and gave an order to 10 of 11 that really have none. Its competing phases and elements may have used one too. Put on one zero, their energies agreed within 0.13 meV per atom in nine of ten, but about one magnetic run in fifty ended in another state."}, "notes": ["The moments are spins alone, and a site's is that within a sphere whose radius is about 0.4 of its atom's shortest bond.", "In our tests on oxides of divalent Mn or Ni, the gap in r²SCAN with a U was mostly too narrow, by up to 1.8 eV."], "caution": "Some of these results are doubtful; see the notes after them.", "structure": {"cell": {"a": 5.335, "b": 6.618, "c": 6.928, "alpha": 63.34, "beta": 90.42, "gamma": 72.32}, "sites": [["K", "1a", 0, 0, 0], ["Ni", "1h", 0.5, 0.5, 0.5], ["H", "1c", 0, 0.5, 0], ["H", "2i", -0.0076, 0.3398, 0.4243], ["H", "2i", 0.1997, 0.7941, 0.5956], ["H", "2i", 0.3641, 0.2536, 0.8734], ["H", "2i", 0.4238, 0.0855, 0.7559], ["C", "2i", 0.3695, 0.3086, 0.2053], ["O", "2i", 0.1381, 0.7321, 0.504], ["O", "2i", 0.1998, 0.3279, 0.0536], ["O", "2i", 0.2831, 0.4387, 0.2983], ["O", "2i", 0.3945, 0.8386, 0.7497], ["O", "2i", 0.4694, 0.2117, 0.7721]], "relaxed_in": "r²SCAN+U (U = 2.4 eV on Ni)", "starting_structure": "a calculated one from the Open Quantum Materials Database"}, "values": {"magnetic_order": "ferromagnetic", "kind_of_order_is_decided_in_this_method": false, "net_moment_μB_per_formula_unit": 2.0, "magnetisation_T": 0.11, "site_moments_μB": {"Ni": 1.73}, "list_of_orders": [{"order": "spins opposed in all of the Ni–Ni pairs at 5.34 Å, none at 6.62 Å and all at 6.93 Å", "energy_meV_per_magnetic_atom": -0.4}, {"order": "spins opposed in none of the Ni–Ni pairs at 5.34 Å, none at 6.62 Å and all at 6.93 Å", "energy_meV_per_magnetic_atom": -0.3}, {"order": "spins opposed in none of the Ni–Ni pairs at 5.34 Å, all at 6.62 Å and none at 6.93 Å", "energy_meV_per_magnetic_atom": -0.3}, {"order": "spins opposed in all of the Ni–Ni pairs at 5.34 Å, all at 6.62 Å and none at 6.93 Å", "energy_meV_per_magnetic_atom": -0.3}, {"order": "parallel spins", "energy_meV_per_magnetic_atom": 0}]}, "ground_state": {"method": "r²SCAN+U", "program": "dft", "energy_above_hull_meV_per_atom": 0}, "notes_on_the_results": {"notes": ["By their coarse meshes of k-points, the list's energies can be several meV off.", "The lowest orders that were compared lie within 1 meV per magnetic atom of each other, so in this method the crystal would order only below about 10 K, if at all, unless other pairs of spins couple more strongly.", "The magnetic order is undecided, since the lowest states are too close to rank with confidence. One of them has opposed spins and no net moment, and the values are for another.", "No state is clearly lower than this one, of those found from nine collinear starts. The list's distances and energies, per Ni, are from rougher runs with fewer k-points, on the structure relaxed from parallel spins. With the full k-points, and relaxed only where that promised a gain, the best other state lies 0.4 meV per Ni lower. That is so slight that parallel spins are shown by convention. The gap depends on the order: in r²SCAN+U and on the same k-points, another state, with opposed spins and no net moment, has a gap that is 0.13 eV wider. The list leaves out further states, from −0.1 up."]}}